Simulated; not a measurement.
{"formula": "BaPdZnSn2", "space_group": "I-4m2", "property": "electric field gradients and quadrupole couplings", "method": {"name": "r²SCAN", "program": "our DFT code", "known_error": "In our tests on 74 crystals, 83 quadrupole couplings of various elements lay typically 10% from the measured ones, and within 25% four times in five, though small ones can be far off."}, "notes": ["The gradients are for atoms at rest. Vzz is the tensor's principal value of largest size. A coupling is the size of eQVzz/h, for the isotope's tabulated quadrupole moment Q (Stone, IAEA, INDC(NDS)-0833, 2021).", "Spin–orbit coupling is left out, which can move the gradients at and beside Sn. In our tests it moved some heavy elements' by next to nothing, and Bi's in Bi₂Se₃ by over half.", "The gradient at Pd is what is left of large parts that cancel. In our repeats of gradients over 0.3 × 10²¹ V/m² that passed our other checks, our DFT code's and VASP's sizes differed by over a quarter at 3 of 36 sites of Pd and 12 of 55 of Pt."], "caution": "Some of these results are doubtful; see the notes after them.", "values": {"sites": {"Ba": {"Vzz_1e21_V_per_m2": 0.37, "asymmetry": 0.0, "isotope": "137Ba", "quadrupole_coupling_size_MHz": 2.08, "highest_NQR_line_MHz": 1.04}, "Pd": {"Vzz_1e21_V_per_m2": -1.14, "asymmetry": 0.0, "isotope": "105Pd", "quadrupole_coupling_size_MHz": 18.2, "highest_NQR_line_MHz": 5.46}, "Zn": {"Vzz_1e21_V_per_m2": -0.99, "asymmetry": 0.0, "Vzz_axis": "along c", "isotope": "67Zn", "quadrupole_coupling_size_MHz": 2.92, "highest_NQR_line_MHz": 0.875}, "Sn": {"Vzz_1e21_V_per_m2": 11.3, "asymmetry": 0.16}}}, "structure": {"cell": {"a": 4.713, "c": 11.395}, "sites": [["Ba", "2a", 0, 0, 0], ["Pd", "2c", 0, 0.5, 0.25], ["Zn", "2d", 0, 0.5, 0.75], ["Sn", "4e", 0, 0, 0.3684]], "relaxed_in": "r²SCAN", "starting_structure": "a calculated one from the Alexandria database"}, "ground_state": {"method": "r²SCAN", "program": "our DFT code", "energy_above_hull_meV_per_atom": 67, "magnetic_order": "none"}, "notes_on_the_results": {"notes": ["At Ba, Pd and Sn, a coarser mesh of k-points may change the gradient by up to a quarter, or by 0.04 × 10²¹ V/m² where it is small."]}, "run_times": {"this_property": ["Our DFT code, r²SCAN single point with electric field gradients, 2 runs (5 atoms): 58 s (1,600 k-points) and 60 s (3,200 k-points) on 4 vCPUs (Intel Xeon)."]}}